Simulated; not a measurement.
{"formula": "RhAsO4", "space_group": "I4_1md", "property": "electric field gradients and quadrupole couplings", "method": {"name": "r²SCAN", "program": "dft", "known_error": "In our tests on 74 crystals, 83 quadrupole couplings of various elements lay typically 10% from the measured ones, and within 25% four times in five, though small ones can be far off."}, "notes": ["The gradients are for atoms at rest. Vzz is the tensor's principal value of largest size. A coupling is the size of eQVzz/h, for the isotope's tabulated quadrupole moment Q (Stone, IAEA, INDC(NDS)-0833, 2021). A site's number counts its element's sites in the structure's order."], "caution": "The crystal's structure or ground state is in some doubt; see the notes after the results.", "structure": {"cell": {"a": 6.349, "c": 5.949}, "sites": [["Rh", "4a", 0, 0, 0], ["As", "4a", 0, 0, 0.4879], ["O", "8b", 0, 0.1876, 0.2619], ["O", "8b", 0, 0.1899, 0.7242]], "relaxed_in": "r²SCAN", "starting_structure": "a calculated one from the Materials Project"}, "values": {"sites": {"Rh": {"Vzz_1e21_V_per_m2": 7.09, "asymmetry": 0.51}, "As": {"Vzz_1e21_V_per_m2": 10.6, "asymmetry": 0.3, "Vzz_axis": "at right angles to c (towards a neighbouring O)", "isotope": "75As", "quadrupole_coupling_size_MHz": 79.4, "highest_NQR_line_MHz": 40.3}, "O1": {"Vzz_1e21_V_per_m2": -17.3, "asymmetry": 0.39, "isotope": "17O", "quadrupole_coupling_size_MHz": 10.7, "highest_NQR_line_MHz": 3.13}, "O2": {"Vzz_1e21_V_per_m2": -15.8, "asymmetry": 0.68, "isotope": "17O", "quadrupole_coupling_size_MHz": 9.79, "highest_NQR_line_MHz": 2.73}}}, "ground_state": {"method": "r²SCAN", "program": "dft", "energy_above_hull_meV_per_atom": 0, "magnetic_order": "none"}, "notes_on_the_results": {"notes": ["By Löwdin's projections, As's p orbital along the axis of Vzz holds 0.67 electrons, and the two across it 0.65 each on average. These counts move charge from anions to cations, so they compare only between sites with like neighbours, and to about 0.03 electron. In our tests an imbalance of under 0.2 electron followed the gradient poorly.", "The remaining notes are on the crystal's structure and ground state.", "In r²SCAN, a gap as narrow as this crystal's is often half the real one, or less."]}, "run_times": {"this_property": ["r²SCAN single point with electric field gradients (12 atoms, 7×7×7 k-mesh): 12 s on 4 vCPUs (AMD EPYC).", "r²SCAN single point (12 atoms, 7×7×7 k-mesh): 14 s on 4 vCPUs (AMD EPYC).", "Together these used 1.7 vCPU-minutes."]}}